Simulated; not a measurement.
{"formula": "Cu3ScS3", "space_group": "R-3", "property": "Seebeck coefficient against doping and temperature", "of": {"carriers": "electrons"}, "method": {"name": "Boltzmann equation at a constant relaxation time, on r²SCAN's bands with spin–orbit coupling", "program": "The DFT code and BoltzTraP2 26.3.1", "known_error": "In our only tests with gaps over 1 eV in r²SCAN, on three oxides and TiCoSb, whose gaps reach 2.2 eV, it fell short of all 14 measured coefficients, typically by a third."}, "notes": ["BoltzTraP2 interpolated the bands from 224 k-points that symmetry leaves distinct, and misses further points near the edges by about 3 meV.", "Each mass is that of one parabolic band with as many electrons and the same conductivity or Seebeck coefficient. Those are of the electrons alone, and count the undoped crystal's own among them.", "The values without an axis are for grains of all orientations side by side.", "While one sign of carrier conducts, the coefficient depends on how the relaxation time changes with energy, and not on its length. The second set of values has scattering in proportion to the density of states, which in doped crystals missed measurements by more, nearly always falling short, and sometimes had the wrong sign.", "Doping only moves the Fermi level in the static crystal's bands, which is crude at 10²¹ per cm³. Phonon drag and polarons are left out, and whether the crystal can be so doped or so heated isn't calculated.", "The remaining notes are on the crystal's structure and ground state.", "r²SCAN puts Cu's and Ag's filled d levels too high, so such a compound's gap is typically 0.6 to 1.1 eV too narrow, and can close."], "caution": "Some of these results are doubtful; see the notes after them.", "values": {"net_doping_per_cm3": [1e+18, 1e+19, 1e+20, 1e+21], "seebeck_coefficient_microvolt_per_K": {"300 K": [-630, -432, -239, -81], "600 K": [-721, -523, -326, -145], "900 K": [-573, -569, -374, -183]}, "seebeck_coefficient_with_scattering_by_density_of_states_microvolt_per_K": {"300 K": [-573, -375, -183, -27], "600 K": [-659, -460, -264, -84], "900 K": [-336, -508, -317, -128]}, "seebeck_coefficient_by_axis_microvolt_per_K": {"a": {"300 K": [-631, -434, -241, -84], "600 K": [-724, -526, -330, -148], "900 K": [-543, -574, -379, -188]}, "c": {"300 K": [-628, -430, -236, -76], "600 K": [-716, -518, -322, -140], "900 K": [-619, -563, -367, -175]}}, "conductivity_over_relaxation_time_1e18_per_ohm_m_s": {"300 K": [0.025, 0.25, 2.5, 19], "600 K": [0.018, 0.18, 1.8, 15], "900 K": [0.016, 0.14, 1.3, 12]}, "conductivity_over_relaxation_time_by_axis_1e18_per_ohm_m_s": {"a": {"300 K": [0.022, 0.22, 2.1, 16], "600 K": [0.016, 0.16, 1.6, 13], "900 K": [0.015, 0.12, 1.2, 10]}, "c": {"300 K": [0.032, 0.32, 3.1, 23], "600 K": [0.023, 0.23, 2.2, 18], "900 K": [0.019, 0.16, 1.6, 14]}}, "undoped_seebeck_coefficient_microvolt_per_K": {"600 K": 294, "900 K": 279}, "undoped_seebeck_coefficient_with_scattering_by_density_of_states_microvolt_per_K": {"600 K": 707, "900 K": 493}, "undoped_seebeck_coefficient_by_axis_microvolt_per_K": {"a": {"600 K": 416, "900 K": 344}, "c": {"600 K": 28, "900 K": 143}}, "undoped_conductivity_over_relaxation_time_1e18_per_ohm_m_s": {"600 K": 0.00012, "900 K": 0.011}, "undoped_conductivity_over_relaxation_time_by_axis_1e18_per_ohm_m_s": {"a": {"600 K": 0.00013, "900 K": 0.011}, "c": {"600 K": 0.00012, "900 K": 0.01}}, "undoped_carriers_of_each_sign_per_cm3": {"600 K": 2500000000000000.0, "900 K": 2.6e+17}, "fermi_level_above_the_conduction_band_bottom_eV": {"300 K": [-0.13, -0.07, -0.01, 0.1], "600 K": [-0.32, -0.2, -0.08, 0.06], "900 K": [-0.53, -0.36, -0.18, 0.02]}, "conductivity_mass_in_electron_masses": {"300 K": [1.1, 1.1, 1.1, 1.5], "600 K": [1.6, 1.6, 1.6, 1.9], "900 K": [2.1, 2.1, 2.1, 2.4]}, "seebeck_mass_in_electron_masses": {"300 K": [2.9, 2.9, 2.9, 2.8], "600 K": [2.9, 2.9, 2.9, 2.9], "900 K": [2.8, 2.8, 2.8, 2.8]}, "highest_power_factor_over_relaxation_time_1e10_W_per_m_K2_s": {"300 K": 17, "600 K": 31, "900 K": 39}, "doping_at_that_power_factor_per_cm3": {"300 K": 3e+20, "600 K": 7e+20, "900 K": 1e+21}, "seebeck_coefficient_at_that_power_factor_microvolt_per_K": {"300 K": -157, "600 K": -172, "900 K": -183}, "gap_of_these_bands_eV": 1.19}, "structure": {"cell": {"a": 6.534, "c": 18.449}, "sites": [["Cu", "18f", 0.0001, 0.335, 0.1239], ["Sc", "6c", 0, 0, 0.3337], ["S", "18f", 0.0014, 0.3388, 0.9204]], "relaxed_in": "r²SCAN", "starting_structure": "a calculated one from the Materials Project"}, "ground_state": {"method": "r²SCAN", "program": "dft", "energy_above_hull_meV_per_atom": 10, "magnetic_order": "none"}, "notes_on_the_results": {"notes": ["The undoped crystal's own electrons and holes change the coefficient by 10 μV/K or more up to 10¹⁸ per cm³ at 900 K, and the second set's often at heavier doping and lower temperature too. Those values hang on the gap, and on giving electrons and holes the same relaxation time. r²SCAN usually makes a gap too narrow. HSE06 gives these bands a gap of 1.95 eV.", "The bands have a gap of 1.19 eV, against a gap of 1.20 eV without spin–orbit coupling.", "Within 0.3 eV of their bottom, the conduction bands have minima at the zone-boundary point k = (0.5, 0, 0.5) (3 valleys) and at Γ (one valley, 0.15 eV higher). Here k is in the reciprocal axes of the conventional cell. Valleys with a barrier of under 15 meV between them count as one.", "The undoped values hang on the gap, and the coefficient above all on the assumption that electrons and holes have the same relaxation time. At 600 K they hold only for a perfect crystal, since a real one's defects can outnumber so few carriers. At 600 K the coefficient can be tens of μV/K off, since the sums count no state over 18 kT from the Fermi level. At 300 K the gap is too wide for the sums to give them.", "The highest power factor is sought among the dopings of 10¹⁷ to 10²¹ per cm³ that give the coefficient the carriers' own sign, and leave the Fermi level within 0.5 eV of the gap. At 900 K it is still rising at one of those limits."]}, "run_times": {"this_property": ["r²SCAN+SOC single point with band energies, 3 runs (14 atoms, 50 k-points): from 19 s (bands at 35 k-points) to 57 s (bands at 176 k-points) on 16 vCPUs (AMD EPYC), summing to 98 s.", "BoltzTraP2, band interpolation and Boltzmann transport (14 atoms, 14 bands, 224 irreducible k-points): 5 s on 4 vCPUs (AMD EPYC).", "BoltzTraP2, band interpolation and search for valleys (14 atoms, 14 bands, 224 irreducible k-points): 2 s on 4 vCPUs (AMD EPYC).", "Together these used 27 vCPU-minutes."]}}